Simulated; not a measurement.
{"formula": "Ti3SiC2", "space_group": "P6_3/mmc", "property": "the elastic constants, and the bulk, shear and Young's moduli", "method": {"name": "small strains, starting from the crystal as relaxed in OFR2", "program": "VASP 6.6.1", "run_in": "OFR2", "as_run": ["VASP strained the relaxed crystal, in OFR2."], "in_general": "The cell is strained slightly along each independent direction, its atoms are relaxed, and the elastic constants are read from the stresses, in the ground state's own method and magnetic order. The moduli are Hill's means for a dense polycrystal at 0 K. They say how a perfect crystal gives at first, and nothing of when it yields or breaks. Our DFT code, VASP or ABINIT gives the forces and stresses, and our own scripts fit the constants to them. Outside our DFT code they also relax the atoms, and they correct VASP's stress for its cutoff."}, "notes": ["VASP strained the relaxed crystal, in OFR2."], "structure": {"cell": {"a": 3.062, "c": 17.602}, "sites": [["Ti", "2a", 0, 0, 0], ["Ti", "4f", "1/3", "2/3", 0.1354], ["Si", "2b", 0, 0, 0.25], ["C", "4f", "1/3", "2/3", 0.5725]], "relaxed_in": "OFR2", "starting_structure": "a measured one from the Crystallography Open Database"}, "values": {"bulk_modulus_in_GPa": 193, "shear_modulus_in_GPa": 144, "Young's_modulus_in_GPa": 345}, "notes_on_the_results": {"notes": ["Elastic constants in GPa (atoms relaxed under strains of about 2%, x along a and y in the plane of a and b): C₁₁ = 377, C₁₂ = 91.6, C₁₃ = 108, C₃₃ = 366, C₄₄ = 153.", "A polycrystal, by Hill's mean: bulk modulus 193 GPa, shear modulus 144 GPa, Young's modulus 345 GPa, Poisson's ratio 0.20."]}, "run_times": {"this_calculation": ["The learned potential PET-OMat, finite-difference Hessian to precondition DFT's relaxation, 4 runs (12 atoms): 12 to 13 s each on 4 vCPUs (AMD EPYC), summing to 49 s.", "VASP, OFR2 relaxation in a fixed cell for the elastic constants, 2 runs (12 atoms, 1,444 k-points): 9.5 min (3 steps) and 12 min (2 steps) on 16 vCPUs (AMD EPYC).", "VASP, OFR2 relaxation in a fixed cell for the elastic constants, 2 runs (12 atoms, 1,444 k-points, 5 steps): 27 to 36 min each on 32 vCPUs.", "Together these used 39 vCPU-hours."]}}